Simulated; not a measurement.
{"formula": "KBrF6", "space_group": "R-3m", "property": "orbital make-up of the electronic states", "method": {"name": "r²SCAN, with Löwdin's projections of the states", "program": "our DFT code", "known_error": "In our tests on 61 crystals, our DFT code and VASP agreed within 0.05 eV on a centre and 1 point on a share nine times in ten, but another choice of orbitals often changes a share by 10 to 60% of itself, and typically moves a centre by 0.1 eV, or by 0.3 for an early metal's d and 0.7 for a metal's p."}, "notes": ["Our DFT code projects the states on free atoms' orbitals, made orthogonal by Löwdin's method, and our own script averages over energy, so counts and shares are approximate.", "A shell's centre is the mean energy of the middle 80% of its filled states, over all its element's atoms, and its marks are the means around their 10% and 90% points. Its count includes its share of the bonds, so a formally empty shell has one too.", "What a shell has below the lowest energy that is counted, as in the 2s bands of N, O and F, is left out, so its count can be short.", "Energies are from the valence-band top, and states are counted down to −12 eV, or −17 for K 3p. A shell may have gaps between its marks, so its centre is a mean and needn't be a level. Weight in a distant band can pull a mark far out, and the centre too.", "The shares of the highest filled and the lowest empty state are means over any states that are degenerate with them. Those within 0.3 eV can differ, since a flatter band nearby can outweigh that state.", "The rest of the states lies in shells that aren't named, such as most elements' outer s, or in no orbital, as between the atoms. Most metals' empty p shells aren't projected on, so their neighbours' counts and shares take in part of that weight.", "These states are calculated without spin–orbit coupling, which would split Br 4p.", "The remaining notes are on the crystal's structure and ground state.", "The gap of a halide in r²SCAN is typically 25 to 35% too narrow, by our tests."], "values": {"filled_shells": {"K 3p": {"electrons_per_atom": 6.0, "centre_eV": -10.22, "lower_mark_eV": -10.3, "upper_mark_eV": -10.2}, "Br 4p": {"electrons_per_atom": 2.2, "centre_eV": -7.18, "lower_mark_eV": -7.3, "upper_mark_eV": -7.0}, "F 2p": {"electrons_per_atom": 5.4, "centre_eV": -2.76, "lower_mark_eV": -5.6, "upper_mark_eV": -1.5}}, "shares_within_0.3_eV_of_the_valence_band_top_percent": {"F 2p": 82, "the rest": 18}, "shares_within_0.3_eV_of_the_conduction_band_bottom_percent": {"Br 4p": 52, "F 2p": 42, "the rest": 6}, "shares_of_the_highest_filled_state_percent": {"F 2p": 82, "the rest": 18}, "shares_of_the_lowest_empty_state_percent": {"Br 4p": 53, "F 2p": 42, "the rest": 6}}, "structure": {"cell": {"a": 7.583, "c": 7.282}, "sites": [["K", "3a", 0, 0, 0], ["Br", "3b", 0, 0, 0.5], ["F", "18h", 0.1149, 0.8851, 0.6538]], "relaxed_in": "r²SCAN", "starting_structure": "a calculated one from the Alexandria database"}, "ground_state": {"method": "r²SCAN", "program": "our DFT code", "energy_above_hull_meV_per_atom": 0, "magnetic_order": "none"}, "notes_on_the_results": {"notes": ["The highest energy at which K 3p holds most of the states is −10.13 eV, and the next band begins 2.75 eV above that.", "The remaining notes are on the crystal's structure and ground state.", "The crystal's relaxation began in space group C2/m with 8 atoms in the primitive cell, and ended within 0.03 Å of the higher symmetry of space group R-3m."]}, "run_times": {"this_property": ["Our DFT code, r²SCAN single point with density of states (8 atoms, 5×5×5 k-mesh, 12×12×12 k-mesh for the density of states): 14 s on 16 vCPUs (Intel Xeon)."]}}